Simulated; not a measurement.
{"formula": "Fe4Ni15Sb", "space_group": "P4/mmm", "property": "Bader charges", "method": {"name": "r²SCAN, with Bader's analysis of the density", "program": "our DFT code", "known_error": "In our tests on over 100 crystals, our DFT code's and VASP's mean charges of an element differed by 0.01 e in the median, and by about 0.3 e at most, in perchlorates, where our DFT code's match a calculation with all the electrons."}, "notes": ["Sites are numbered by element in the order of the structure's list, and are given only where an element's atoms differ by 0.05 e or more.", "A Bader charge is not an oxidation state: in a salt it's usually smaller, and in an alloy it also counts how the atoms share the space.", "Our own script averages the atoms' charges, and gives any maximum of the density on a bond between two like atoms of a non-metal or metalloid to those atoms.", "Electrons between the atoms, as in an electride, count as an atom's unless the density has a maximum there.", "The values leave out spin–orbit coupling.", "The remaining notes are on the crystal's structure and ground state.", "r²SCAN puts the magnetic metals Cr, Fe and Co too low in energy beside many of their compounds, so one that has been made can seem unstable, most of all where that element is among its competing phases.", "r²SCAN can give a metal moments that are too large, or that the real one lacks, and can choose the wrong order."], "caution": "The crystal's structure or ground state is in some doubt; see the notes after the results.", "structure": {"cell": {"a": 3.561, "c": 17.695}, "sites": [["Fe", "2g", 0, 0, 0.207], ["Fe", "2g", 0, 0, 0.4022], ["Ni", "1c", 0.5, 0.5, 0], ["Ni", "2e", 0, 0.5, 0.5], ["Ni", "2h", 0.5, 0.5, 0.2061], ["Ni", "2h", 0.5, 0.5, 0.4022], ["Ni", "4i", 0, 0.5, 0.1098], ["Ni", "4i", 0, 0.5, 0.3044], ["Sb", "1a", 0, 0, 0]], "relaxed_in": "r²SCAN", "starting_structure": "a calculated one from the Alexandria database"}, "values": {"mean_charges_e": {"Fe": 0.53, "Ni": -0.16, "Sb": 0.3}, "charges_of_unlike_sites_e": {"Ni1": -0.19, "Ni2": -0.18, "Ni3": -0.14, "Ni4": -0.17, "Ni5": -0.13, "Ni6": -0.18}, "mean_basin_volumes_Å3": {"Fe": 10.2, "Ni": 11.2, "Sb": 15.9}}, "ground_state": {"method": "r²SCAN", "program": "our DFT code", "energy_above_hull_meV_per_atom": 19, "magnetic_order": "antiferromagnetic", "kind_of_order_is_decided_in_this_method": false}, "notes_on_the_results": {"notes": ["The remaining notes are on the crystal's structure and ground state.", "The magnetic order is undecided, since the lowest states are too close to rank with confidence."]}, "run_times": {"this_property": ["Our DFT code, r²SCAN single point with Bader charges (40 atoms, 484 k-points, spin-polarised): 13 min on 16 vCPUs (Intel Xeon)."]}}